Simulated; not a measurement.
{"formula": "K3CePr2Se6", "space_group": "C2/m", "property": "Bader charges", "method": {"name": "r²SCAN+rVV10, with Bader's analysis of the density", "program": "our DFT code", "known_error": "In our tests on ten compounds of lanthanides with 4f in the core, our DFT code's charge on the lanthanide was 0.03 to 0.08 e higher than VASP's, and no other element's differed by more."}, "notes": ["A Bader charge is not an oxidation state: in a salt it's usually smaller, and in an alloy it also counts how the atoms share the space.", "Our own script averages the atoms' charges, and gives any maximum of the density on a bond between two like atoms of a non-metal or metalloid to those atoms.", "The remaining notes are on the crystal's structure and ground state.", "Pr is calculated as trivalent, with its 4f electrons held in the core, so their moment and levels are left out. Its PAW file is pslibrary's, regenerated with an added f projector that was set by agreement with VASP.", "r²SCAN leaves the 4f electron of trivalent Ce at the Fermi level, which can make an insulator a metal. A partly filled 4f shell has several states in r²SCAN, and a calculation can end in one that is up to 0.1 eV per atom above the lowest.", "r²SCAN+rVV10 can choose the wrong magnetic order, or give one to a crystal that really has none."], "caution": "The crystal's structure or ground state is in some doubt; see the notes after the results.", "structure": {"cell": {"a": 7.54, "b": 13.061, "c": 7.968, "beta": 108.39}, "sites": [["K", "2a", 0, 0, 0], ["K", "4g", 0, 0.3332, 0], ["Ce", "2d", 0, 0.5, 0.5], ["Pr", "4h", 0, 0.1666, 0.5], ["Se", "4i", 0.239, 0, 0.7153], ["Se", "8j", 0.2382, 0.3336, 0.7153]], "relaxed_in": "r²SCAN+rVV10", "starting_structure": "a calculated one from the Alexandria database"}, "values": {"mean_charges_e": {"K": 0.8, "Ce": 1.81, "Pr": 1.9, "Se": -1.34}, "mean_basin_volumes_Å3": {"K": 21.6, "Ce": 21.5, "Pr": 20.9, "Se": 40.7}}, "ground_state": {"method": "r²SCAN+rVV10", "program": "our DFT code", "energy_above_hull_meV_per_atom": 0, "magnetic_order_without_the_4f_moments_of_Pr": "ferromagnetic", "kind_of_order_is_decided_in_this_method": false}, "notes_on_the_results": {"notes": ["The remaining notes are on the crystal's structure and ground state.", "The magnetic order is undecided, since the lowest states are too close to rank with confidence. The spins lie 7.5 Å or more apart and hardly couple, so they would be paramagnetic at all but the lowest temperatures.", "Beside the open 4f shell of trivalent Ce, the gap in r²SCAN+rVV10 usually opens at the 4f levels, and one of this size was typically a third of HSE06's in our tests."]}, "run_times": {"this_property": ["Our DFT code, r²SCAN+rVV10 single point with Bader charges (12 atoms, 108 k-points, spin-polarised): 41 s on 16 vCPUs (Intel Xeon)."]}}